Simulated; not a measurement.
{"formula": "Sc3Ir6Si5", "space_group": "Pmmn", "property": "Bader charges", "method": {"name": "r²SCAN, with Bader's analysis of the density", "program": "our DFT code", "known_error": "In our tests on over 100 crystals, our DFT code's and VASP's mean charges of an element differed by 0.01 e in the median, and by about 0.3 e at most, in perchlorates, where our DFT code's match a calculation with all the electrons."}, "notes": ["Sites are numbered by element in the order of the structure's list, and are given only where an element's atoms differ by 0.05 e or more.", "A Bader charge is not an oxidation state: in a salt it's usually smaller, and in an alloy it also counts how the atoms share the space.", "Our own script averages the atoms' charges, and gives any maximum of the density on a bond between two like atoms of a non-metal or metalloid to those atoms.", "Electrons between the atoms, as in an electride, count as an atom's unless the density has a maximum there.", "The values leave out spin–orbit coupling."], "structure": {"origin_choice": 2, "cell": {"a": 3.986, "b": 12.156, "c": 8.717}, "sites": [["Sc", "2a", 0.25, 0.25, 0.2435], ["Sc", "4e", 0.25, 0.5523, 0.2569], ["Ir", "2b", 0.25, 0.75, 0.1174], ["Ir", "2b", 0.25, 0.75, 0.4701], ["Ir", "4e", 0.25, 0.0865, 0.5118], ["Ir", "4e", 0.25, 0.5647, 0.9078], ["Si", "2a", 0.25, 0.25, 0.6909], ["Si", "4e", 0.25, 0.1292, 0.9623], ["Si", "4e", 0.25, 0.5944, 0.6407]], "relaxed_in": "r²SCAN", "starting_structure": "a calculated one from the Alexandria database"}, "values": {"mean_charges_e": {"Sc": 1.65, "Ir": -1.59, "Si": 0.92}, "charges_of_unlike_sites_e": {"Ir1": -1.36, "Ir2": -1.37, "Ir3": -1.55, "Ir4": -1.86, "Si1": 0.88, "Si2": 0.71, "Si3": 1.15}, "mean_basin_volumes_Å3": {"Sc": 10.1, "Ir": 21.2, "Si": 10.7}}, "ground_state": {"method": "r²SCAN", "program": "our DFT code", "energy_above_hull_meV_per_atom": 35, "magnetic_order": "none"}, "run_times": {"this_property": ["Our DFT code, r²SCAN single point with Bader charges (28 atoms, 216 k-points): 71 s on 16 vCPUs (Intel Xeon)."]}}